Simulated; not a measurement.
{"material": "amorphous Al₀.₉Ba₀.₁O₁.₄₅ on monolayer MoSe₂", "family": "amorphous insulators on monolayer channels", "design": {"channel": "MoSe2", "host": "Al", "guest": "Ba", "share": 0.1, "nitrogen": 0}, "what": "one periodic stack of amorphous Al₀.₉Ba₀.₁O₁.₄₅ and monolayer MoSe₂, with two interfaces", "formula": "Al52Ba6Mo12H8O88Se24", "method": "A stack is periodic, with one perfect trigonal prismatic sheet of 12 formula units between the two faces of a film of the insulator. The film was melted and quenched alone by the learned potential PET-MAD, with every mass set to 25 u, and four hydrogens on each face, which extra anions balance (two H₂O in an oxide). Restraints kept it within 21 Å, the anions apart, and each hydrogen on an anion near its face. That potential, with D3's dispersion, laid the sheet on the film and set the stack's height. Then r²SCAN+rVV10 relaxed its atoms for up to about eight steps at Γ, and r²SCAN at one other k-point lined up the sheet and the film's middle by the potentials at their atoms. The insulator's edges are medians over 6 cells of the glass alone, which PET-MAD quenched and r²SCAN relaxed. They are from PBE0 with 1/ε∞ of exact exchange, in one snapshot of PET-MAD's zero-point and 300 K vibrations. The sheet is cut from the 2H crystal, as r²SCAN+rVV10 relaxes that. Its edges are the free sheet's in HSE06, each moved as spin–orbit coupling moves r²SCAN's. The code is our DFT code, but for the crystal, the spin–orbit shifts and the glass's ε∞, which are VASP's.", "check_against_measurements": {"summary": "This method failed its check, against 20 barriers for holes by photoemission on MoS₂ and WS₂ of one or more layers. A change of insulator was 1.31 eV off (root mean square), where 0.5 was allowed and predicting no change gives 1.28. The values were 1.0 eV off, and the worst, one each of TiO₂ and ZnO, 2.5 eV. Three changes of channel on silica were 0.95 eV off, against 0.57. Six conduction edges by internal photoemission were from 0.4 eV too low to 1.4 eV too high. These figures are from before hydrogen was tethered to the anions in the melt. The channel's gap, which the barrier for electrons subtracts, is unchecked, as are the density, the permittivity and the bonds.", "properties": {}}, "caveats": ["The barriers rest on the dipoles of the film's faces, which the potential and the assumed amount of hydrogen set, and the standard errors leave that out. The potential feels no long-range field, and nothing keeps a film unpolarised. So a stack's barriers are for the film's middle, between faces whose own can differ by 2 eV. An insulator that is grown on a sheet may meet it quite differently, and its screening of the sheet's gap isn't included.", "A stack has a gap if r²SCAN gives it over 0.3 eV at its one k-point. The others are averaged in, and the mean is unsound if they are the majority.", "By our own rule, a cell is partly crystallised if its cations' strongest Bragg peak is over half a perfect crystal's. Glassy ones have 0.15 to 0.4 of it, and some lie between.", "The hybrid's gaps of these glasses can miss those of real films by about 2 eV either way. Silica's is 9.9 eV against a measured 8.9 (Afanas'ev and Stesmans, 2000).", "The quick quench leaves defects in some films, such as molecules of water, or silicon with under four anions."], "this_stack": {"electron_barrier_ev": 1.953, "hole_barrier_ev": 3.428, "r2scan_gap_at_one_k_point_ev": 1.974}, "mean_of_all_stacks": {"electron_barrier_ev": 2.26, "hole_barrier_ev": 3.121, "percent_with_a_gap": 100.0}, "partly_crystallised": false, "strongest_bragg_peak_of_the_cations": 0.207, "closest_pair_across_without_hydrogen": {"atoms": "Se–O", "angstrom": 2.77}, "hydrogens_on_no_anion": 0, "oxygens_with_two_or_more_hydrogens": 0, "quench_ps": 13.8, "structure_from_learned_potential": {"lattice_angstrom": [[11.46, 0.0, 0.0], [-5.73, 9.924, 0.0], [0.0, 0.0, 27.421]], "sites_fractional": [["Mo", 0.1388, 0.6583, 0.0711], ["Se", 0.8048, 0.3235, 0.0101], ["Se", 0.8056, 0.3233, 0.1312], ["Mo", 0.3057, 0.9903, 0.0707], ["Se", 0.9718, 0.6574, 0.011], ["Se", 0.972, 0.6572, 0.1313], ["Mo", 0.1385, 0.1562, 0.0706], ["Se", 0.8077, 0.825, 0.0093], ["Se", 0.8045, 0.8234, 0.1303], ["Mo", 0.306, 0.4902, 0.0703], ["Se", 0.9727, 0.1563, 0.0098], ["Se", 0.9719, 0.1564, 0.1309], ["Mo", 0.4726, 0.8245, 0.0702], ["Se", 0.1362, 0.4902, 0.0117], ["Se", 0.1371, 0.4879, 0.1299], ["Mo", 0.4727, 0.3238, 0.0703], ["Se", 0.1393, 0.9901, 0.0103], ["Se", 0.1394, 0.9908, 0.1312], ["Mo", 0.6408, 0.6577, 0.0691], ["Se", 0.305, 0.3227, 0.0101], ["Se", 0.3057, 0.3244, 0.1307], ["Mo", 0.8061, 0.9903, 0.0701], ["Se", 0.472, 0.658, 0.0095], ["Se", 0.4745, 0.6572, 0.1292], ["Mo", 0.6394, 0.1574, 0.0705], ["Se", 0.3048, 0.8236, 0.0102], ["Se", 0.3063, 0.8237, 0.131], ["Mo", 0.8055, 0.4898, 0.0708], ["Se", 0.4723, 0.1566, 0.0103], ["Se", 0.4726, 0.1578, 0.1308], ["Mo", 0.9725, 0.8245, 0.0708], ["Se", 0.6401, 0.4894, 0.0097], ["Se", 0.6385, 0.4914, 0.1305], ["Mo", 0.9693, 0.3205, 0.0704], ["Se", 0.6391, 0.9909, 0.0099], ["Se", 0.6394, 0.9903, 0.1305], ["Al", 0.1179, 0.0135, 0.7343], ["O", 0.4788, 0.5052, 0.9038], ["Al", 0.011, 0.3489, 0.3275], ["Al", 0.4313, 0.6782, 0.5154], ["O", 0.0847, 0.4405, 0.2767], ["Al", 0.7248, 0.5823, 0.6141], ["O", 0.5293, 0.1419, 0.5195], ["O", 0.2203, 0.2112, 0.6562], ["Al", 0.294, 0.9836, 0.4476], ["Al", 0.3598, 0.0266, 0.6736], ["O", 0.2043, 0.0025, 0.2806], ["Al", 0.3433, 0.5963, 0.6326], ["O", 0.1462, 0.7559, 0.6312], ["O", 0.0135, 0.9247, 0.7818], ["O", 0.2811, 0.1091, 0.4767], ["O", 0.2933, 0.8645, 0.5384], ["Al", 0.6103, 0.1438, 0.4656], ["O", 0.9374, 0.4368, 0.6255], ["O", 0.6966, 0.3899, 0.7356], ["Al", 0.4264, 0.2074, 0.5095], ["O", 0.7338, 0.2413, 0.6776], ["O", 0.4687, 0.8505, 0.7605], ["O", 0.7513, 0.5047, 0.3897], ["Al", 0.5393, 0.5972, 0.6794], ["O", 0.1622, 0.4039, 0.3714], ["O", 0.9822, 0.403, 0.7364], ["O", 0.2618, 0.6851, 0.8246], ["O", 0.0127, 0.6793, 0.8043], ["O", 0.613, 0.1068, 0.2673], ["Al", 0.4903, 0.4424, 0.5368], ["O", 0.4625, 0.5499, 0.5021], ["O", 0.0951, 0.108, 0.5804], ["O", 0.3828, 0.2803, 0.5601], ["O", 0.845, 0.5422, 0.4952], ["O", 0.4712, 0.7068, 0.6762], ["Al", 0.0939, 0.6252, 0.8434], ["Al", 0.582, 0.2408, 0.2926], ["Al", 0.963, 0.4841, 0.5017], ["O", 0.5433, 0.3719, 0.4888], ["O", 0.3067, 0.3932, 0.2758], ["O", 0.4986, 0.7592, 0.3795], ["Al", 0.9294, 0.7005, 0.5345], ["Ba", 0.0466, 0.0545, 0.4201], ["O", 0.7086, 0.6933, 0.6572], ["O", 0.2983, 0.0365, 0.6134], ["O", 0.1872, 0.5411, 0.6588], ["O", 0.3073, 0.6134, 0.2121], ["Al", 0.2752, 0.0819, 0.3343], ["Al", 0.3311, 0.3417, 0.6969], ["O", 0.6349, 0.4224, 0.6346], ["Al", 0.0292, 0.1112, 0.6411], ["Al", 0.4857, 0.4532, 0.2817], ["O", 0.5434, 0.9099, 0.853], ["O", 0.3931, 0.8994, 0.3285], ["O", 0.2151, 0.3826, 0.7276], ["O", 0.4622, 0.0346, 0.4303], ["O", 0.1624, 0.8159, 0.4563], ["Al", 0.6234, 0.3125, 0.677], ["O", 0.0195, 0.2136, 0.799], ["O", 0.868, 0.9531, 0.612], ["O", 0.9542, 0.4222, 0.3741], ["O", 0.6482, 0.0471, 0.3707], ["O", 0.0612, 0.6274, 0.542], ["Al", 0.7435, 0.9457, 0.4792], ["Al", 0.7845, 0.3737, 0.3791], ["O", 0.0902, 0.5565, 0.4589], ["Al", 0.8021, 0.3177, 0.7351], ["Al", 0.9151, 0.7572, 0.8006], ["O", 0.8868, 0.6368, 0.5957], ["O", 0.3445, 0.7149, 0.475], ["Al", 0.1141, 0.5176, 0.4009], ["Al", 0.6968, 0.4627, 0.4551], ["Al", 0.8563, 0.2656, 0.6317], ["O", 0.0272, 0.4484, 0.8426], ["O", 0.7088, 0.92, 0.7026], ["Al", 0.5355, 0.8703, 0.7029], ["O", 0.9885, 0.9902, 0.6902], ["Ba", 0.4608, 0.1685, 0.7892], ["Al", 0.2523, 0.5156, 0.2641], ["O", 0.6944, 0.6247, 0.4502], ["Al", 0.7285, 0.7886, 0.2897], ["Al", 0.2605, 0.1671, 0.6003], ["Ba", 0.5289, 0.9573, 0.5775], ["Al", 0.8114, 0.8761, 0.6693], ["O", 0.7746, 0.6685, 0.7617], ["O", 0.1218, 0.6627, 0.906], ["O", 0.8396, 0.7905, 0.5211], ["Al", 0.0918, 0.393, 0.6914], ["O", 0.2441, 0.1863, 0.7523], ["O", 0.3875, 0.6731, 0.5765], ["Al", 0.951, 0.9508, 0.5563], ["O", 0.7045, 0.303, 0.4369], ["Ba", 0.2373, 0.4975, 0.8983], ["Al", 0.7369, 0.1069, 0.3131], ["O", 0.3511, 0.6219, 0.3135], ["O", 0.4603, 0.1947, 0.6923], ["O", 0.5623, 0.4238, 0.8149], ["Al", 0.9571, 0.3232, 0.8003], ["O", 0.7817, 0.2285, 0.7882], ["Ba", 0.7908, 0.9627, 0.7997], ["O", 0.9072, 0.1802, 0.3226], ["Al", 0.8511, 0.1687, 0.5289], ["O", 0.9407, 0.3307, 0.5128], ["Al", 0.3492, 0.7453, 0.3496], ["O", 0.5755, 0.6336, 0.277], ["Ba", 0.1933, 0.718, 0.7294], ["Al", 0.1886, 0.2856, 0.7835], ["Al", 0.1128, 0.7868, 0.3936], ["O", 0.2316, 0.9586, 0.7171], ["Al", 0.0223, 0.6014, 0.6084], ["O", 0.6992, 0.7295, 0.3537], ["Al", 0.665, 0.6799, 0.5066], ["O", 0.295, 0.3733, 0.8306], ["O", 0.6145, 0.8058, 0.5095], ["O", 0.3965, 0.4743, 0.6447], ["O", 0.6371, 0.5768, 0.5608], ["O", 0.7282, 0.2822, 0.3256], ["Al", 0.2087, 0.7237, 0.4973], ["O", 0.4562, 0.9459, 0.6698], ["O", 0.8428, 0.7896, 0.8532], ["O", 0.9572, 0.7754, 0.3896], ["O", 0.8741, 0.8324, 0.2586], ["O", 0.5528, 0.3566, 0.2649], ["Al", 0.4368, 0.7654, 0.8162], ["O", 0.7801, 0.9283, 0.4202], ["O", 0.2245, 0.194, 0.3557], ["Al", 0.4868, 0.0317, 0.3663], ["Al", 0.4674, 0.4926, 0.839], ["O", 0.2255, 0.9662, 0.3853], ["Al", 0.5079, 0.6367, 0.3408], ["O", 0.783, 0.15, 0.586], ["O", 0.0579, 0.8715, 0.5534], ["O", 0.4553, 0.1537, 0.3373], ["O", 0.1836, 0.6825, 0.3743], ["O", 0.7036, 0.9246, 0.307], ["Al", 0.1953, 0.8755, 0.5841], ["O", 0.4547, 0.4648, 0.3495], ["Al", 0.6488, 0.5042, 0.7618], ["O", 0.7095, 0.0782, 0.487], ["Al", 0.7838, 0.6736, 0.3938], ["O", 0.5049, 0.47, 0.723], ["O", 0.8991, 0.043, 0.5128], ["O", 0.9886, 0.2396, 0.6575], ["Al", 0.2767, 0.3595, 0.3424], ["Al", 0.6666, 0.8965, 0.3725], ["O", 0.4921, 0.6498, 0.8228], ["H", 0.5378, 0.0192, 0.2593], ["H", 0.1172, 0.9867, 0.2705], ["H", 0.8878, 0.7701, 0.2409], ["H", 0.3722, 0.7061, 0.2181], ["H", 0.0502, 0.6505, 0.9274], ["H", 0.542, 0.8986, 0.8877], ["H", 0.4968, 0.4441, 0.9217], ["H", 0.764, 0.7159, 0.8676]]}, "structure_after_r2scan": {"lattice_angstrom": [[11.46, 0.0, 0.0], [-5.73, 9.924, 0.0], [0.0, 0.0, 27.421]], "sites_fractional": [["Mo", 0.1247, 0.6514, 0.0754], ["Se", 0.7902, 0.3156, 0.0141], ["Se", 0.7898, 0.3165, 0.1358], ["Mo", 0.2908, 0.9835, 0.0748], ["Se", 0.958, 0.6502, 0.0143], ["Se", 0.9566, 0.6505, 0.1353], ["Mo", 0.1238, 0.1501, 0.0746], ["Se", 0.7926, 0.8184, 0.0126], ["Se", 0.7892, 0.8153, 0.1343], ["Mo", 0.2909, 0.4833, 0.0744], ["Se", 0.9575, 0.1504, 0.0139], ["Se", 0.9565, 0.1484, 0.1355], ["Mo", 0.4569, 0.8166, 0.0744], ["Se", 0.1212, 0.4831, 0.0157], ["Se", 0.1239, 0.4823, 0.1353], ["Mo", 0.4575, 0.3168, 0.0741], ["Se", 0.1246, 0.9839, 0.0139], ["Se", 0.1234, 0.9832, 0.1353], ["Mo", 0.6258, 0.6502, 0.0723], ["Se", 0.2899, 0.3159, 0.0137], ["Se", 0.2914, 0.3173, 0.1352], ["Mo", 0.7905, 0.9827, 0.0741], ["Se", 0.4563, 0.6507, 0.013], ["Se", 0.4616, 0.6496, 0.1332], ["Mo", 0.6237, 0.1501, 0.0748], ["Se", 0.2903, 0.8171, 0.0142], ["Se", 0.2917, 0.8176, 0.1357], ["Mo", 0.7908, 0.4826, 0.0744], ["Se", 0.4572, 0.1493, 0.014], ["Se", 0.4573, 0.1509, 0.1354], ["Mo", 0.9572, 0.8172, 0.0742], ["Se", 0.6249, 0.4816, 0.0129], ["Se", 0.6242, 0.4846, 0.1343], ["Mo", 0.9555, 0.315, 0.0751], ["Se", 0.6235, 0.9836, 0.0139], ["Se", 0.6241, 0.9827, 0.1351], ["Al", 0.1224, 0.0072, 0.7359], ["O", 0.4914, 0.5467, 0.8951], ["Al", 0.9994, 0.3523, 0.3217], ["Al", 0.434, 0.6819, 0.5182], ["O", 0.0794, 0.45, 0.2727], ["Al", 0.735, 0.5858, 0.6161], ["O", 0.5078, 0.1257, 0.5115], ["O", 0.2323, 0.213, 0.6562], ["Al", 0.32, 0.9744, 0.4758], ["Al", 0.365, 0.0258, 0.6724], ["O", 0.2409, 0.0546, 0.2672], ["Al", 0.3517, 0.6058, 0.6348], ["O", 0.1609, 0.755, 0.6257], ["O", 0.0166, 0.9117, 0.7819], ["O", 0.2778, 0.1029, 0.4796], ["O", 0.2963, 0.8737, 0.531], ["Al", 0.6067, 0.1376, 0.4589], ["O", 0.9489, 0.439, 0.6219], ["O", 0.6994, 0.3794, 0.7367], ["Al", 0.4264, 0.2181, 0.507], ["O", 0.7447, 0.2425, 0.6769], ["O", 0.4731, 0.8637, 0.7615], ["O", 0.7459, 0.5079, 0.3893], ["Al", 0.5491, 0.6062, 0.6826], ["O", 0.1506, 0.4053, 0.3662], ["O", 0.9891, 0.3968, 0.7374], ["O", 0.2747, 0.6714, 0.8234], ["O", 0.0297, 0.6752, 0.8067], ["O", 0.5924, 0.1015, 0.2659], ["Al", 0.5004, 0.4489, 0.5418], ["O", 0.4673, 0.554, 0.5078], ["O", 0.1015, 0.1088, 0.5809], ["O", 0.3891, 0.2839, 0.561], ["O", 0.8441, 0.5443, 0.4947], ["O", 0.4773, 0.7118, 0.6794], ["Al", 0.1096, 0.6162, 0.8443], ["Al", 0.5694, 0.2419, 0.2896], ["Al", 0.9595, 0.4835, 0.4984], ["O", 0.5499, 0.3806, 0.4911], ["O", 0.3002, 0.3989, 0.2727], ["O", 0.4944, 0.7638, 0.3788], ["Al", 0.9289, 0.7027, 0.5334], ["Ba", 0.0586, 0.0446, 0.4202], ["O", 0.7172, 0.6969, 0.659], ["O", 0.3061, 0.0355, 0.611], ["O", 0.1967, 0.5408, 0.6625], ["O", 0.3116, 0.6353, 0.2144], ["Al", 0.271, 0.0934, 0.3279], ["Al", 0.3465, 0.3514, 0.6928], ["O", 0.6493, 0.4229, 0.6342], ["Al", 0.0374, 0.112, 0.6417], ["Al", 0.4792, 0.4592, 0.2794], ["O", 0.5617, 0.8781, 0.8542], ["O", 0.3973, 0.903, 0.3222], ["O", 0.2254, 0.3742, 0.7274], ["O", 0.4502, 0.0177, 0.4301], ["O", 0.1747, 0.8252, 0.4532], ["Al", 0.6309, 0.3106, 0.6771], ["O", 0.0278, 0.2069, 0.799], ["O", 0.8756, 0.9556, 0.6129], ["O", 0.9453, 0.4278, 0.3689], ["O", 0.6343, 0.0552, 0.3704], ["O", 0.0646, 0.6287, 0.5381], ["Al", 0.7452, 0.9495, 0.4782], ["Al", 0.7746, 0.3755, 0.3755], ["O", 0.0835, 0.5567, 0.454], ["Al", 0.8079, 0.3104, 0.736], ["Al", 0.9248, 0.745, 0.8013], ["O", 0.896, 0.6416, 0.5952], ["O", 0.3412, 0.7059, 0.4766], ["Al", 0.1059, 0.5205, 0.3948], ["Al", 0.6968, 0.4677, 0.4541], ["Al", 0.8673, 0.2692, 0.631], ["O", 0.0345, 0.4383, 0.8442], ["O", 0.7157, 0.9222, 0.7037], ["Al", 0.5434, 0.8776, 0.7045], ["O", 0.9962, 0.9926, 0.6914], ["Ba", 0.4622, 0.1655, 0.7902], ["Al", 0.2481, 0.5233, 0.2627], ["O", 0.6938, 0.6295, 0.4508], ["Al", 0.7232, 0.7946, 0.2904], ["Al", 0.267, 0.1663, 0.5998], ["Ba", 0.5383, 0.9658, 0.5778], ["Al", 0.8193, 0.88, 0.6703], ["O", 0.7917, 0.6567, 0.7598], ["O", 0.1386, 0.6526, 0.9072], ["O", 0.8424, 0.7956, 0.521], ["Al", 0.1021, 0.3903, 0.6934], ["O", 0.2466, 0.1708, 0.7579], ["O", 0.3952, 0.6879, 0.5794], ["Al", 0.9549, 0.9548, 0.5558], ["O", 0.6987, 0.3029, 0.4346], ["Ba", 0.2291, 0.4689, 0.9039], ["Al", 0.7208, 0.1112, 0.311], ["O", 0.3459, 0.6212, 0.3137], ["O", 0.4661, 0.1934, 0.6906], ["O", 0.5663, 0.4228, 0.8143], ["Al", 0.9636, 0.3151, 0.8011], ["O", 0.7885, 0.2216, 0.7889], ["Ba", 0.8003, 0.9521, 0.8013], ["O", 0.892, 0.1854, 0.3159], ["Al", 0.8531, 0.1723, 0.5272], ["O", 0.9436, 0.3332, 0.5099], ["Al", 0.3474, 0.7504, 0.3463], ["O", 0.5699, 0.6403, 0.276], ["Ba", 0.1972, 0.7164, 0.7305], ["Al", 0.1974, 0.2795, 0.784], ["Al", 0.1207, 0.8008, 0.3914], ["O", 0.2333, 0.9533, 0.714], ["Al", 0.0293, 0.6026, 0.6048], ["O", 0.6952, 0.7276, 0.3531], ["Al", 0.6669, 0.6839, 0.5077], ["O", 0.3019, 0.3774, 0.8303], ["O", 0.6163, 0.8104, 0.51], ["O", 0.41, 0.4858, 0.6441], ["O", 0.6497, 0.5847, 0.5628], ["O", 0.7187, 0.2876, 0.3215], ["Al", 0.1997, 0.7114, 0.4907], ["O", 0.4656, 0.9496, 0.6684], ["O", 0.8487, 0.7728, 0.8535], ["O", 0.9569, 0.7758, 0.3937], ["O", 0.8703, 0.8438, 0.2603], ["O", 0.5459, 0.3623, 0.2624], ["Al", 0.4482, 0.756, 0.8114], ["O", 0.7761, 0.9352, 0.4184], ["O", 0.2142, 0.1976, 0.3527], ["Al", 0.4603, 0.0277, 0.3655], ["Al", 0.4741, 0.5013, 0.8319], ["O", 0.2176, 0.9642, 0.3709], ["Al", 0.5052, 0.6401, 0.3408], ["O", 0.7884, 0.1548, 0.585], ["O", 0.0618, 0.873, 0.5519], ["O", 0.4495, 0.1612, 0.3369], ["O", 0.1828, 0.6885, 0.3714], ["O", 0.6936, 0.9277, 0.3079], ["Al", 0.2003, 0.877, 0.5811], ["O", 0.4466, 0.4662, 0.3475], ["Al", 0.6562, 0.4985, 0.7615], ["O", 0.7074, 0.0805, 0.487], ["Al", 0.7825, 0.6783, 0.3938], ["O", 0.5159, 0.4668, 0.7204], ["O", 0.8991, 0.0453, 0.5131], ["O", 0.9985, 0.242, 0.657], ["Al", 0.268, 0.3632, 0.3391], ["Al", 0.6582, 0.9082, 0.3726], ["O", 0.51, 0.6467, 0.7998], ["H", 0.511, 0.0126, 0.2673], ["H", 0.1613, 0.0472, 0.2528], ["H", 0.896, 0.7826, 0.247], ["H", 0.4017, 0.7064, 0.2213], ["H", 0.0702, 0.6505, 0.928], ["H", 0.5615, 0.8494, 0.8871], ["H", 0.5403, 0.5224, 0.9174], ["H", 0.7718, 0.6988, 0.8687]]}, "definitions": "The barrier for holes is the channel's valence edge less the insulator's, and that for electrons is the insulator's conduction edge less the channel's. By our own rule, the glass's valence edge passes over one filled level for every 20 anions, which in oxides usually puts it 0.2 to 0.7 eV under the highest, and with nitrogen can put it further. Its conduction edge passes over up to as many empty levels that are spread over fewer than ten atoms.", "run_times": ["r²SCAN and HSE06 on the channel in our DFT code, 2 runs (3 to 12 atoms): 10 to 58 s each on 16 vCPUs (AMD EPYC).", "melt, quench and vibrations of the glass with PET-MAD, 6 runs (120 atoms): 1,122 to 2,583 s each on 4 vCPUs (AMD EPYC, Intel Xeon).", "r²SCAN relaxation of the glass in our DFT code, 6 runs (120 atoms): 113 to 193 s each on 16 vCPUs (AMD EPYC, Intel Xeon).", "levels of the glass in our DFT code, once with HSE06 and twice with dielectric-dependent PBE0, 6 runs (120 atoms): 149 to 321 s each on 16 vCPUs (AMD EPYC, Intel Xeon).", "melt and quench of the film with PET-MAD, 16 runs (154 atoms): 941 to 3,355 s each on 4 vCPUs (AMD EPYC, Intel Xeon).", "relaxation of the sheet on the film with PET-MAD and D3, 16 runs (190 atoms): 416 to 954 s each on 4 vCPUs (AMD EPYC, Intel Xeon).", "r²SCAN+rVV10 relaxation of the stack in our DFT code, 16 runs (190 atoms): 68 to 245 s each on 16 vCPUs (AMD EPYC, Intel Xeon)."]}